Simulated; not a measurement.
{"formula": "Na2SrSn4", "space_group": "C2/c", "property": "optical response and colour of a metal", "method": {"name": "r²SCAN", "program": "dft", "known_error": "In our tests on 21 metals, its reflectance near 633 nm missed the measured one by 4 percentage points in the median, but by 19 to 28 in copper, TiN and AuAl₂, and in an earlier test by 38 in VN."}, "notes": ["The spectrum is that of independent particles, without local fields or spin–orbit coupling. The free electrons' damping isn't calculated, but taken as 0.1 eV. The transitions between bands are smeared by 0.1 eV, and their lifetimes, which would smooth peaks and dips, are left out.", "A reflectance is a flat surface's at normal incidence, and the colour is that of its mirror reflection in daylight. They and ε are means over polarisations. The film is free-standing and has that mean ε, and the sunlight is AM1.5G. The sphere is far smaller than the wavelength, and a value for a range is a mean over photon energy.", "The lowest plasmon is taken as the first energy at which ε₁ rises through zero with an ε₂ under 2, or under 5 if that zero is sharp. The strongest peak of energy loss can lie far higher. Over 8 eV ε₁ often grazes zero, so the plasmon can be many eV wide, and another zero could have counted. Its energy hasn't been tested against measurement."], "caution": "Some of these results are doubtful; see the notes after them.", "structure": {"cell": {"a": 18.993, "b": 6.765, "c": 6.62, "beta": 94.23}, "sites": [["Na", "8f", 0.2011, 0.0988, 0.1988], ["Sr", "4e", 0, 0.2743, 0.25], ["Sn", "8f", 0.0779, 0.7909, 0.2728], ["Sn", "8f", 0.1534, 0.48, 0.5144]], "relaxed_in": "r²SCAN", "starting_structure": "a measured one from the Crystallography Open Database"}, "values": {"unscreened_plasma_energy_of_free_electrons_eV": 2.39, "least_unscreened_plasma_energy_over_polarisations_eV": 0.54, "polarisation_of_plasmon_and_onset": "in the direction in which the crystal conducts best", "lowest_plasmon_eV": 12.02, "interband_onset_eV": null, "reflectance_percent": {"450 nm": 55, "550 nm": 52, "633 nm": 52, "650 nm": 52}, "permittivity_at_633_nm": {"ε1": 6.2, "ε2": 20}, "interband_ε2": {"0.5 eV": 7.0, "0.75 eV": 10, "1 eV": 10, "1.25 eV": 21, "1.5 eV": 19, "2 eV": 19, "3 eV": 16, "5 eV": 5.3}, "colour_CIELAB": {"L*": 78, "a*": 0, "b*": -3, "C*": 3}, "sunlight_absorbed_by_an_opaque_piece_percent": 48, "daylight_through_a_10_nm_film_percent": 23, "width_of_hyperbolic_range_eV": 0.51, "absorption_of_a_small_sphere_in_water_um2_per_um3": {"400 to 700 nm": 12, "700 to 1350 nm": 3.5}, "mean_interband_ε2_from_800_to_2500_nm": 14}, "ground_state": {"method": "r²SCAN", "program": "dft", "energy_above_hull_meV_per_atom": 16, "magnetic_order": "none"}, "notes_on_the_results": {"notes": ["The free electrons' plasma energy is 2.39 eV (4.1 along c, 0.6 along b and 0.5 perpendicular to the bc plane). The plasmon is given for light polarised in the direction in which the crystal conducts best. That polarisation's ε₁ first rises through zero at 0.94 eV, but with an ε₂ of 13 that is too damped to count as a plasmon. The lowest zero that is sharp, or has little loss, is the plasmon at 12.02 eV.", "Up to 8 eV, the mean ε₂ of the transitions between bands has a local peak of 21 at 1.7 eV. For light polarised in the direction in which the crystal conducts best, the ε₂ of the transitions between bands is already over 1 at 0.3 eV, the lowest energy that is looked at, so no onset is given. A clear window, in which it stays under 1 just above the plasmon, is looked for only where the plasmon lies under 5 eV.", "At 633 nm, by axis, ε is −6.9 + 23i perpendicular to the ab plane, 11 + 16i along b and 15 + 20i along a. Depending on the polarisation, the reflectance runs from 45 to 62%, a contrast of 17 points.", "The absorption of a small sphere of it in water has no strong, clear peak between 0.5 and 5 eV, but rises to 99 μm² per μm³ by 5 eV. The sphere's plasmon needs ε₁ near −3.5 and a small ε₂.", "From 0.3 eV, the lowest energy that is looked at, to 0.81 eV the crystal is hyperbolic: ε₁ is negative for one polarisation and positive for another, and in both larger in size than ε₂. The loss matters least at 0.48 eV, where ε is −92 + 30i along c and 21 + 3.0i along b. Its upper end is set by the negative ε₁, and just beyond it ε is −13 + 14i along c.", "Its free electrons move almost only along one direction. Such a metal often opens a gap by a Peierls distortion, which needs a larger cell or less symmetry than the relaxation allows."]}, "run_times": {"this_property": ["r²SCAN single point with independent-particle optics (14 atoms, 160 k-points, 124 empty bands): 49 min on 16 vCPUs (AMD EPYC)."]}}